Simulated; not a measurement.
{"material": "amorphous B₅₈H₃₃Si₉ at 1.526 g/cm³", "nominal_atomic_percent": {"B": 58.0, "H": 33.0, "Si": 9.0}, "how_its_cells_were_made": "Learned potentials (NEPs) cooled 6 melts of about 130 atoms (starting temperature 2000 to 2500 K) at 4.7 to 71 K/ps, at the stated density. Of several coolings of each, the amorphous one of lowest energy was annealed by the learned potential PET-MAD. The amorphous ones were 6 from NEP89. VASP, in r²SCAN+rVV10 without spin, then relaxed each glass's atoms at 0 K. Springs hindered gas molecules from forming while it was hot. The density is an input. So fast a quench leaves far more dangling bonds than a real film has, and the composition may really crystallise or unmix.", "cell": "Number 2 of 5. One cell's values scatter about the glass's.", "atoms_in_the_cell": {"B": 75, "H": 43, "Si": 12}, "structure": {"method": "A learned potential's quench, last relaxed in r²SCAN+rVV10 by our DFT code.", "cubic_cell_side_angstrom": 10.903, "positions_angstrom": {"B": [[5.9, 7.13, 3.86], [7.51, 8.27, 0.28], [1.6, 1.03, 6.47], [0.11, 9.25, 9.3], [8.94, 8.39, 5.9], [7.23, 2.88, 10.15], [10.73, 1.63, 3.26], [0.63, 3.11, 3.76], [6.95, 1.47, 9.09], [1.67, 6.25, 9.51], [2.74, 1.07, 3.77], [5.89, 4.06, 0.07], [10.33, 0.6, 4.56], [5.99, 6.74, 6.88], [6.22, 5.88, 5.28], [10.81, 1.38, 6.16], [0.21, 7.37, 9.22], [6.37, 7.01, 10.65], [5.14, 6.9, 1.02], [4.59, 2.94, 8.1], [6.25, 8.87, 4.83], [2.33, 2.78, 4.1], [8.12, 5.69, 4.91], [1.49, 1.87, 2.83], [6.59, 2.62, 0.85], [4.55, 7.05, 2.75], [5.38, 1.31, 0.7], [5.23, 7.38, 5.44], [6.01, 8.46, 6.59], [10.35, 2.41, 4.82], [0.81, 8.48, 7.96], [0.62, 10.75, 5.54], [6.9, 1.2, 10.78], [8.17, 7.56, 1.9], [6.26, 3.01, 8.64], [3.14, 6.97, 8.76], [5.45, 1.43, 8.24], [3.85, 2.03, 10.78], [6.92, 8.97, 1.82], [7.94, 6.59, 0.42], [4.13, 3.9, 10.77], [4.97, 4.2, 9.24], [5.93, 5.76, 2.52], [10.9, 8.42, 10.87], [3.93, 1.53, 9.02], [7.65, 7.66, 7.16], [5.35, 0.68, 9.88], [8.93, 6.66, 6.15], [1.12, 0.21, 3.71], [7.45, 9.25, 6.17], [6.38, 5.58, 0.7], [8.84, 10.65, 4.12], [7.66, 5.74, 1.94], [3.37, 8.6, 9.32], [4.87, 2.9, 1.06], [7.45, 5.91, 6.56], [5.82, 8.48, 0.52], [2.65, 9.17, 10.72], [7.43, 6.46, 3.49], [5.3, 8.32, 2.12], [1.49, 8.3, 0.79], [2.73, 7.37, 10.58], [1.12, 2.75, 5.6], [0.77, 6.87, 10.82], [9.66, 0.45, 2.79], [2.58, 8.34, 7.79], [8.94, 7.28, 4.48], [2.79, 1.75, 5.41], [1.87, 9.67, 9.09], [2.33, 0.06, 5.13], [3.45, 3.14, 9.38], [8.14, 9.09, 4.51], [7.22, 8.18, 3.39], [1.02, 9.76, 10.76], [1.65, 6.9, 7.86]], "H": [[5.6, 4.87, 5.11], [1.72, 2.01, 1.68], [10.08, 1.38, 7.11], [7.29, 2.78, 1.8], [6.04, 6.92, 9.45], [4.03, 7.4, 5.44], [1.19, 3.68, 6.33], [3.51, 6.55, 2.98], [5.45, 4.74, 2.88], [7.19, 10.12, 1.91], [6.78, 3.41, 7.57], [7.87, 1.04, 8.46], [9.29, 7.85, 2.07], [5.16, 0.49, 1.53], [2.33, 3.41, 9.13], [3.73, 6.84, 0.39], [7.7, 0.4, 0.24], [10.05, 9.9, 9.03], [3.06, 3.7, 3.88], [1.04, 10.17, 3.01], [4.43, 3.08, 2.15], [5.52, 0.77, 7.21], [7.94, 7.81, 8.3], [0.4, 4.19, 3.32], [9.93, 6.2, 6.64], [3.43, 4.74, 0.33], [1.59, 8.26, 1.97], [3.46, 9.9, 0.48], [9.82, 10.55, 1.93], [8.35, 0.56, 3.18], [7.82, 5.19, 9.18], [9.86, 8.53, 0.5], [2.89, 1.51, 0.34], [9.95, 7.19, 3.87], [0.77, 10.82, 0.34], [1.54, 5.07, 9.53], [10.02, 6.74, 8.97], [8.09, 8.97, 10.43], [8.37, 4.78, 2.05], [5.24, 9.18, 7.22], [1.43, 6.19, 6.94], [3.72, 0.74, 3.18], [5.57, 9.78, 4.41]], "Si": [[3.24, 9.79, 6.52], [8.8, 4.07, 9.56], [7.77, 0.22, 5.67], [8.17, 4.24, 7.32], [8.66, 3.63, 4.98], [4.82, 9.64, 10.17], [9.8, 5.98, 10.66], [2.55, 0.42, 8.15], [10.69, 9.17, 6.43], [4.87, 6.03, 8.39], [4.52, 2.43, 6.19], [6.78, 2.33, 5.32]]}}, "density": {"method": "It's an input.", "g_per_cm3": 1.53}, "pressure": {"method": "The static pressure at that density, in r²SCAN+rVV10 by our DFT code.", "known_error": "It was within 1.5 GPa of VASP's in 19 films. It depends on the quench, and isn't a prediction of a deposited film's stress.", "gpa": -0.8}, "thermal_conductivity": {"method": "Calculated by the harmonic theory of Allen and Feldman, in r²SCAN+rVV10 without spin, by our plane-wave PAW DFT code. That relaxed the cell's atoms again at its volume, to 0.003 eV/Å, and found its force constants by perturbation theory, at 500 eV and the k-point (¼, ¼, ¼). They were interpolated to 4×4×4 wavevectors. The long-ranged forces of the Born charges are left out in this cell, where the filled and empty levels at that k-point, which may be a defect's, lie within 0.5 eV, and the levels there are smeared by 0.05 eV. A mode's diffusivity sums its couplings to the others by the heat flux, and we gave that sum's delta function a Gaussian's standard deviation of 1.9 meV, which is four spacings of the lower half of the modes. The modes have Bose–Einstein statistics, and the structure is frozen at every temperature. Anharmonicity, the long free paths of sound waves, any electrons' heat and a film's interfaces are left out.", "known_error": "It failed its check, and can read far too low. For 17 films of silicon nitride, silicon and carbon at room temperature, it gave a median 0.7 of the measured value, and 0.4 to 1.0 for eight in ten. It told them apart no better than one constant does. Hydrogenated silicon came out at a third of the measured value, and a bulk diamond-like carbon at under a tenth. Three carbon films read 0.8 to 1.5 at room temperature, and 0.4 to 0.9 at 100 K.", "cautions": ["Some of these results are doubtful; see the notes after them."], "at_300_k_w_per_m_k": 0.44, "along_x_y_and_z_at_300_k_w_per_m_k": [0.486, 0.488, 0.345], "by_temperature_w_per_m_k": {"100 K": 0.232, "150 K": 0.311, "200 K": 0.366, "250 K": 0.408, "300 K": 0.44, "400 K": 0.483, "500 K": 0.51, "600 K": 0.527}, "notes_on_the_results": {"cautions": ["In this cell, halving or doubling the Gaussian changes the value at 100 K by 12%."]}}, "notes_on_the_results": {"remarks": ["At this density 1 of the 6 melts ended with a large hole, or with no network that runs through the cell in all three directions, and is left out."]}, "run_times": ["r²SCAN+rVV10 relaxation, perturbation theory and Allen–Feldman sums in our DFT code (130 atoms): 666 s on 16 vCPUs (AMD EPYC)."]}